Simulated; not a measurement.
{"step": "CH3OH* → CH2OH* + H*", "face": "NiSi₂(111)", "about": "Part of a network of reactions for the thermal atomic layer deposition of NiSi2 on itself. The slab was cut from the crystal at rev-vdW-DF2's lattice (a = 5.437 Å), and is 10.9 Å thick, with its lowest 50% of atoms held and Si outermost. In rev-vdW-DF2 it had the lowest surface energy of 18 endings of 9 low-index faces that aren't polar, each in its smallest cell, at chemical potentials midway between those of the film's equilibria with its two neighbouring solids. In rev-vdW-DF2's tests of this slab with Cl, CO and an adatom, a finer k-mesh than the energies' moved an energy of adsorption by up to 0.02 eV (2.5%), a wider cell (where the site was the same) by 0.009 eV (1.1%), and more held layers by 0.01 eV (1.2%), where the percentages are of those energies' mean size.", "method": "Plane-wave PAW DFT in our DFT code. rev-vdW-DF2 made the structures and vibrations, from starts that learned potentials proposed, and r²SCAN+rVV10, optB88-vdW and RPBE are single points on those structures. optB88-vdW is close kin to rev-vdW-DF2, so their agreement shows little, and RPBE has no dispersion, so it binds large fragments too weakly. A star marks what is adsorbed. Each fragment is alone in its cell on a clean face, where a film that grows is crowded and rough. Energies are electronic, with no zero-point energy unless they say so. The slab is Ni36Si72, with its lowest 54 atoms held, in a cell of 1.15 nm² by 27.5 Å, with a dipole correction. Its k-mesh is 2×2 shifted for structures and 3×3 shifted for energies, which are extrapolated from a Gaussian smearing of 0.2 eV. Each energy had a search for lower electronic states. rev-vdW-DF2's also tested for a magnet, and the other methods have spin only where it found one. Wavenumbers are with the slab held still, so by the reduced mass the stretch of a bond to one of its atoms is too low, by up to about half where that atom is much the lighter. Reactants and products are each at their lowest found, and apart, from runs that aren't among those timed here. Free molecules and solids were relaxed in rev-vdW-DF2 too, in cells and meshes of their own, and each method has one cutoff for them and the slab. Atoms count as bonded within 1.22 times the sum of their covalent radii plus 0.1 Å, and hollows of different stacking aren't told apart.", "search": "The learned potential PET-MAD began 18 scans and 40 guesses with the bonds half made, and refined the lowest, which it also tried at 24 other places. Another learned potential climbed from 32 copies of the lowest tops. DFT tried 3 of the lowest paths, and a lower one may exist. Moves between sites and conformers are taken to be faster than the step. One calculator jumped between all these structures, which is the likely cause of any warning on its trajectory's energy.", "known_errors": ["Against 15 barriers of small molecules on Ru, Rh, Ir and NiAl, derived from measurements (three are those of functionals that match molecular beams, one of them RPBE), the mean absolute error was 0.41 eV (46% of the mean size) in rev-vdW-DF2, 0.50 (55%) in r²SCAN+rVV10, 0.35 (39%) in optB88-vdW and 0.16 (18%) in RPBE. On average rev-vdW-DF2 put the 7 from the gas 0.56 eV (77%) too low, the 5 splittings on the surface 0.29 eV (31%) too low and the 3 recombinations 0.28 eV (22%) too high. In rev-vdW-DF2, 29 differences between them of over 0.2 eV (0.87 on average) were 58% off, and 86% had the right sign. So rev-vdW-DF2 missed our pass mark (0.2 eV and 25%, with differences under 50% off and 85% right in sign). RPBE met it. Trends between faces are barely tested. No measured case had a halogen, a precursor or a large ligand, or was on Mo or a silicide.", "A random 162 steps were searched again on PET-MAD alone, about three times as hard and from another seed. In rev-vdW-DF2 its top was over 0.1 eV lower (about 14% of a typical barrier) in 24, and that much higher in 11. Only 10 of the lower ones were converged saddles that lead to the products, and those were at most 0.5 eV lower.", "As a test of the program alone, VASP made r²SCAN+rVV10 single points on the same structures for 1099 steps of smaller fragments without spin. Its barriers differed from our DFT code's by a mean 0.004 eV (0.6% of their mean size), and by at most 0.03."], "outcome": "The top is a saddle that was converged on DFT's forces, with a negative curvature along its mode. DFT relaxations from its two sides gave the structures before and after it. Those could stop at 0.05 eV/Å, so either may be a shelf and no true minimum.", "top_above_the_reactants_eV": {"rev-vdW-DF2": 1.68, "r²SCAN+rVV10": 1.76, "optB88-vdW": 1.74, "RPBE": 1.7, "range": "0.08 eV, 5% of their mean size (0.08 eV without RPBE)"}, "top_above_the_free_molecule_eV": {"rev-vdW-DF2": 1.2, "r²SCAN+rVV10": 1.16, "optB88-vdW": 1.25, "RPBE": 1.73, "range": "0.57 eV, 43% of their mean size (0.09 eV without RPBE)", "signs": "agree"}, "reaction_energy_eV": {"rev-vdW-DF2": -0.16, "r²SCAN+rVV10": -0.28, "optB88-vdW": -0.2, "RPBE": -0.16, "range": "0.12 eV, 60% of their mean size (0.12 eV without RPBE)", "signs": "agree"}, "rates": {"about": "By transition-state theory, at kT/h over the highest in free energy of the top and the two sides, with no tunnelling, diffusion or count of equivalent paths. Where two fragments meet, a constant is per site, and is to be multiplied by both coverages. The adsorbate's atoms vibrate harmonically on a rigid slab, with imaginary modes and those under 50 cm⁻¹ raised to that, which understates the entropy of what is loosely bound.", "°C": [200, 300, 400], "forward": {"rev-vdW-DF2_zero_point_change_to_the_top_eV": -0.17, "rev-vdW-DF2_prefactor_over_the_top_at_300_°C_per_s": "2.9e+12", "log10_rate_constant_per_s": {"rev-vdW-DF2": [-3.7, -0.8, 1.2], "r²SCAN+rVV10": [-4.5, -1.5, 0.6], "optB88-vdW": [-4.3, -1.4, 0.7], "RPBE": [-3.9, -1.1, 1.0], "range": [0.8, 0.7, 0.6], "range_without_RPBE": [0.8, 0.7, 0.6]}}, "backward": {"rev-vdW-DF2_zero_point_change_to_the_top_eV": -0.05, "rev-vdW-DF2_prefactor_over_the_top_at_300_°C_per_s": "1.1e+13", "log10_rate_constant_per_s": {"rev-vdW-DF2": [-6.1, -2.7, -0.4], "r²SCAN+rVV10": [-8.2, -4.4, -1.8], "optB88-vdW": [-7.2, -3.6, -1.1], "RPBE": [-6.4, -2.9, -0.5], "range": [2.1, 1.7, 1.4], "range_without_RPBE": [2.1, 1.7, 1.4]}}, "from_the_gas": {"about": "Of an ideal gas that is trapped at every collision, and then either leaves or takes this step, on 15 sites a nm².", "collisions_per_site_and_s_at_10_Pa": [14000.0, 13000.0, 12000.0], "log10_chance_per_collision": {"rev-vdW-DF2": [-15.3, -13.2, -11.6], "r²SCAN+rVV10": [-14.9, -12.8, -11.3], "optB88-vdW": [-15.8, -13.6, -12.0], "RPBE": [-20.9, -17.8, -15.5], "range": [6.0, 5.0, 4.2], "range_without_RPBE": [0.9, 0.8, 0.7]}}}, "in_rev-vdW-DF2": {"apart": {"CH3OH*": "O to 1 Si", "CH2OH*": "C to 1 Si", "H*": "H to 1 Si"}, "along_the_path": {"before": {"eV_against_the_top_on_the_structures_mesh": -1.43, "parting_C1–H2_Å": 1.11, "bonded": "no bond to the slab"}, "top": {"eV_against_the_top_on_the_structures_mesh": 0.0, "parting_C1–H2_Å": 1.54, "bonded": "C to 1 Si; H to 1 Si"}, "after": {"eV_against_the_top_on_the_structures_mesh": -1.11, "parting_C1–H2_Å": 2.47, "bonded": "C to 1 Si; H to 1 Ni and 1 Si"}}, "at_the_top": {"bonds_to_the_slab_Å": {"C1–Si(s)": [2.28], "H2–Si(s)": [1.64]}, "own_bonds_Å": {"C1–H3": 1.1, "C1–H4": 1.1, "C1–O5": 1.38, "O5–H6": 0.98}, "bader_charge_e": -0.3, "bader_charges_e": {"C1": 0.33, "H2": -0.24, "H3": 0.07, "H4": 0.06, "O5": -1.07, "H6": 0.54}, "work_function_eV": {"clean": 4.74, "with_it": 4.52}, "largest_move_of_a_slab_atom_Å": 0.08, "wavenumbers_cm-1": "1197i 47 83 128 184 334 492 752 826 1029 1092 1147 1325 1389 1604 2900 3003 3421", "structure_Å": "C1 0.00 0.00 2.17; H2 -0.92 0.23 0.95; H3 -0.92 -0.31 2.69; H4 0.79 -0.76 2.31; O5 0.34 1.28 2.53; H6 1.18 1.54 2.09; Si(s) 0.23 -0.37 -0.06"}}, "notes": ["No barrier was sought between the gas and its adsorbed state."], "run_times": ["a search for a fragment's poses with the learned potential PET-MAD (114 atoms): 486 s on 16 vCPUs (AMD EPYC).", "a search for a step's saddles with the learned potential PET-MAD (114 atoms): 3,032 s on 16 vCPUs (AMD EPYC).", "rev-vdW-DF2 search for a saddle and its ends in our DFT code, with the learned potential PET-MAD choosing the steps (114 atoms): 1,468 s on 16 vCPUs (AMD EPYC).", "rev-vdW-DF2 relaxation of a slab in our DFT code (108 atoms): 33 s on 16 vCPUs (AMD EPYC).", "rev-vdW-DF2 single point on a slab in our DFT code, with a search for lower electronic states, 3 runs (108 to 114 atoms): 26 to 434 s each on 16 vCPUs (AMD EPYC).", "r²SCAN+rVV10 single point on a slab in our DFT code, with a search for lower electronic states, 2 runs (108 to 114 atoms): 128 to 312 s each on 16 vCPUs (AMD EPYC).", "optB88-vdW single point on a slab in our DFT code, with a search for lower electronic states, 2 runs (108 to 114 atoms): 47 to 56 s each on 16 vCPUs (AMD EPYC).", "RPBE single point on a slab in our DFT code, with a search for lower electronic states, 2 runs (108 to 114 atoms): 40 to 45 s each on 16 vCPUs (AMD EPYC).", "searches for saddles and their ends with a learned potential, and not DFT (114 atoms): 34 s on one shared H100.", "rev-vdW-DF2 force constants of an adsorbate by finite differences in our DFT code (114 atoms): 838 s on 16 vCPUs (AMD EPYC)."]}